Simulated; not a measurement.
{"formula": "Zr4TiRu5", "space_group": "P4/mmm", "property": "optical response and colour of a metal", "method": {"name": "r²SCAN", "program": "dft", "known_error": "In our tests on 21 metals, its reflectance near 633 nm missed the measured one by 4 percentage points in the median, but by 19 to 28 in copper, TiN and AuAl₂, and in an earlier test by 38 in VN."}, "notes": ["The spectrum is that of independent particles, without local fields or spin–orbit coupling. The free electrons' damping isn't calculated, but taken as 0.1 eV. The transitions between bands are smeared by 0.1 eV, and their lifetimes, which would smooth peaks and dips, are left out.", "A reflectance is a flat surface's at normal incidence, and the colour is that of its mirror reflection in daylight. They and ε are means over polarisations. The film is free-standing and has that mean ε, and the sunlight is AM1.5G. The sphere is far smaller than the wavelength, and a value for a range is a mean over photon energy. The dip is the lowest clear local minimum from 390 to 750 nm, and its place is only rough.", "The lowest plasmon is taken as the first energy at which ε₁ rises through zero with an ε₂ under 2, or under 5 if that zero is sharp. The strongest peak of energy loss can lie far higher. Over 8 eV ε₁ often grazes zero, so the plasmon can be many eV wide, and another zero could have counted. Its energy hasn't been tested against measurement."], "structure": {"cell": {"a": 3.222, "c": 16.118}, "sites": [["Zr", "2g", 0, 0, 0.1946], ["Zr", "2g", 0, 0, 0.3982], ["Ti", "1a", 0, 0, 0], ["Ru", "1d", 0.5, 0.5, 0.5], ["Ru", "2h", 0.5, 0.5, 0.0924], ["Ru", "2h", 0.5, 0.5, 0.2964]], "relaxed_in": "r²SCAN", "starting_structure": "a calculated one from the Alexandria database"}, "values": {"unscreened_plasma_energy_of_free_electrons_eV": 4.58, "least_unscreened_plasma_energy_over_polarisations_eV": 4.37, "polarisation_of_plasmon_and_onset": "none, as they are those of the mean ε", "lowest_plasmon_eV": 11.71, "interband_onset_eV": null, "reflectance_percent": {"450 nm": 52, "550 nm": 53, "633 nm": 54, "650 nm": 54}, "permittivity_at_633_nm": {"ε1": 8.5, "ε2": 26}, "dip_in_reflectance": {"wavelength_nm": 520, "reflectance_percent": 52}, "interband_ε2": {"0.5 eV": 23, "0.75 eV": 36, "1 eV": 26, "1.25 eV": 24, "1.5 eV": 24, "2 eV": 25, "3 eV": 25, "5 eV": 15}, "colour_CIELAB": {"L*": 78, "a*": 1, "b*": 0, "C*": 1}, "sunlight_absorbed_by_an_opaque_piece_percent": 44, "daylight_through_a_10_nm_film_percent": 18, "width_of_hyperbolic_range_eV": 0.0, "absorption_of_a_small_sphere_in_water_um2_per_um3": {"400 to 700 nm": 9.0, "700 to 1350 nm": 4.3}, "mean_interband_ε2_from_800_to_2500_nm": 28}, "ground_state": {"method": "r²SCAN", "program": "dft", "energy_above_hull_meV_per_atom": 26, "magnetic_order": "none"}, "notes_on_the_results": {"notes": ["The free electrons' plasma energy is 4.58 eV (4.7 across c and 4.4 along c). The mean ε₁ first rises through zero at 0.94 eV, but with an ε₂ of 30 that is too damped to count as a plasmon. The lowest zero that is sharp, or has little loss, is the plasmon at 11.71 eV.", "Up to 8 eV, the mean ε₂ of the transitions between bands has local peaks of 37 at 0.7 eV and 28 at 1.8 eV. It is already over 1 at 0.3 eV, the lowest energy that is looked at, so no onset is given. A clear window, in which it stays under 1 just above the plasmon, is looked for only where the plasmon lies under 5 eV.", "The absorption of a small sphere of it in water has no strong, clear peak between 0.5 and 5 eV, but rises to 35 μm² per μm³ by 5 eV. The sphere's plasmon needs ε₁ near −3.5 and a small ε₂.", "From 3.85 eV to 4.04 eV, ε₁ is negative for one polarisation and positive for another. But to count as hyperbolic it has to be larger in size than ε₂ in both, and no such range is 0.05 eV wide. Within that stretch it comes nearest at 3.94 eV, where ε is −1.9 + 23i across c and 2.0 + 22i along c."]}, "run_times": {"this_property": ["r²SCAN single point with independent-particle optics (10 atoms, 392 k-points, 173 bands, k·p interpolation between the k-points): 2.8 min on 4 vCPUs (AMD EPYC)."]}}